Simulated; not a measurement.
{"formula": "ScRh2Sb", "space_group": "Fm-3m", "property": "orbital make-up of the electronic states", "method": {"name": "r²SCAN, with Löwdin's projections of the states", "program": "our DFT code", "known_error": "In our tests on 61 crystals, our DFT code and VASP agreed within 0.05 eV on a centre and 1 point on a share nine times in ten, but another choice of orbitals often changes a share by 10 to 60% of itself, and typically moves a centre by 0.1 eV, or by 0.3 for an early metal's d and 0.7 for a metal's p."}, "notes": ["Our DFT code projects the states on free atoms' orbitals, made orthogonal by Löwdin's method, and our own script averages over energy, so counts and shares are approximate.", "A shell's centre is the mean energy of the middle 80% of its filled states, over all its element's atoms, and its marks are the means around their 10% and 90% points. Its count includes its share of the bonds, so a formally empty shell has one too.", "Energies are from the Fermi level, and states are counted down to −12 eV, or −17 for Sc 3d, Sb 5s and Sb 5p. A shell may have gaps between its marks, so its centre is a mean and needn't be a level. Weight in a distant band can pull a mark far out, and the centre too.", "Densities of states are of both spins, and are converged to about 5%, except beside narrow peaks and in dips. Those at the Fermi level are averaged over about 0.1 eV, so beside a steep edge they take in its tail.", "The rest of the states lies in shells that aren't named, such as most elements' outer s, or in no orbital, as between the atoms. Most metals' empty p shells aren't projected on, so their neighbours' counts and shares take in part of that weight.", "The d shell of Sc is wide enough to take in part of the neighbours' states, so its weight in the filled states and at the Fermi level can be too high.", "These states are calculated without spin–orbit coupling, which would split Sb 5p."], "caution": "The crystal's structure or ground state is in some doubt; see the notes after the results.", "structure": {"cell": {"a": 6.417}, "sites": [["Sc", "4a", 0, 0, 0], ["Rh", "8c", 0.25, 0.25, 0.25], ["Sb", "4b", 0.5, 0.5, 0.5]], "relaxed_in": "r²SCAN", "starting_structure": "a calculated one from the Alexandria database"}, "values": {"filled_shells": {"Sc 3d": {"electrons_per_atom": 1.8, "centre_eV": -3.03, "lower_mark_eV": -6.4, "upper_mark_eV": -0.9}, "Rh 4d": {"electrons_per_atom": 8.5, "centre_eV": -2.84, "lower_mark_eV": -4.9, "upper_mark_eV": -1.1}, "Sb 5s": {"electrons_per_atom": 1.5, "centre_eV": -11.14, "lower_mark_eV": -11.6, "upper_mark_eV": -7.2}, "Sb 5p": {"electrons_per_atom": 3.4, "centre_eV": -4.91, "lower_mark_eV": -6.4, "upper_mark_eV": -1.4}}, "states_at_the_fermi_level_per_eV_per_atom": 0.92, "mean_states_per_eV_per_atom_in_ranges_from_the_fermi_level": {"−1.5 to 0 eV": 0.42, "−0.3 to 0 eV": 1.34, "0 to 0.3 eV": 0.69, "0 to 1.5 eV": 0.48}, "shares_at_the_fermi_level_percent": {"Rh 4d": 64, "Sb 5p": 16, "Sc 3d": 10, "Sb 5s": 2, "the rest": 8}, "states_at_the_fermi_level_per_eV_per_atom_of_its_element": {"Sc 3d": 0.39, "Rh 4d": 1.18, "Sb 5s": 0.076, "Sb 5p": 0.58}}, "ground_state": {"method": "r²SCAN", "program": "our DFT code", "energy_above_hull_meV_per_atom": 66, "magnetic_order": "none"}, "notes_on_the_results": {"notes": ["Within 1.5 eV of the Fermi level the density of states, per eV and atom and averaged over about 0.1 eV, is highest (1.54) at −0.15 eV. It stays above half of that from −0.33 to +0.08 eV. Within 1.5 eV of the Fermi level it is lowest (0.059) at −0.80 eV.", "The remaining notes are on the crystal's structure and ground state.", "Another structure of this formula, one from OQMD in space group I4/mmm, lies 41 meV per atom below the crystal."]}, "run_times": {"this_property": ["Our DFT code, r²SCAN single point with density of states (4 atoms, 10×10×10 k-mesh, 18×18×18 k-mesh for the density of states): 18 s on 4 vCPUs (Intel Xeon)."]}}